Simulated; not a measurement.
{"formula": "SrCdAsH", "space_group": "P6_3mc", "property": "orbital make-up of the electronic states", "method": {"name": "r²SCAN, with Löwdin's projections of the states", "program": "our DFT code", "known_error": "In our tests on 61 crystals, our DFT code and VASP agreed within 0.05 eV on a centre and 1 point on a share nine times in ten, but another choice of orbitals often changes a share by 10 to 60% of itself, and typically moves a centre by 0.1 eV, or by 0.3 for an early metal's d and 0.7 for a metal's p."}, "notes": ["Our DFT code projects the states on free atoms' orbitals, made orthogonal by Löwdin's method, and our own script averages over energy, so counts and shares are approximate.", "A shell's centre is the mean energy of the middle 80% of its filled states, over all its element's atoms, and its marks are the means around their 10% and 90% points. Its count includes its share of the bonds, so a formally empty shell has one too.", "In our tests against measurement (in arXiv:1505.05245 and arXiv:2007.11150), r²SCAN put the d states of Zn and Cd 1.6 to 3.2 eV too high.", "Energies are from the valence-band top, and states are counted down to −12 eV, or −17 for Cd 4d, As 4s and As 4p. A shell may have gaps between its marks, so its centre is a mean and needn't be a level. Weight in a distant band can pull a mark far out, and the centre too.", "The shares of the highest filled and the lowest empty state are means over any states that are degenerate with them. Those within 0.3 eV can differ, since a flatter band nearby can outweigh that state.", "The rest of the states lies in shells that aren't named, such as most elements' outer s, or in no orbital, as between the atoms. At the lowest empty state it is so large that the named shells are a poor description. Most metals' empty p shells aren't projected on, so their neighbours' counts and shares take in part of that weight.", "The empty d shell of Sr is projected on for the shares, and not for the counts.", "The d shell of Sr is wide enough to take in part of the neighbours' states, so its weight in the filled states can be too high.", "The remaining notes are on the crystal's structure and ground state.", "The gap in r²SCAN is typically 20 to 30% too narrow, by our tests."], "structure": {"cell": {"a": 4.447, "c": 10.368}, "sites": [["Sr", "2b", "1/3", "2/3", 0], ["Cd", "2a", 0, 0, 0.2443], ["As", "2b", "1/3", "2/3", 0.321], ["H", "2a", 0, 0, 0.0629]], "relaxed_in": "r²SCAN", "starting_structure": "a calculated one from the Alexandria database"}, "values": {"filled_shells": {"Cd 4d": {"electrons_per_atom": 10.0, "centre_eV": -8.46, "lower_mark_eV": -8.8, "upper_mark_eV": -8.0}, "As 4s": {"electrons_per_atom": 1.8, "centre_eV": -10.07, "lower_mark_eV": -10.6, "upper_mark_eV": -6.6}, "As 4p": {"electrons_per_atom": 4.8, "centre_eV": -1.6, "lower_mark_eV": -4.0, "upper_mark_eV": -0.7}, "H 1s": {"electrons_per_atom": 1.6, "centre_eV": -3.54, "lower_mark_eV": -6.1, "upper_mark_eV": -1.2}}, "shares_within_0.3_eV_of_the_valence_band_top_percent": {"As 4p": 75, "Sr 4d": 10, "H 1s": 8, "Cd 4d": 4, "the rest": 4}, "shares_within_0.3_eV_of_the_conduction_band_bottom_percent": {"Sr 4d": 72, "As 4p": 6, "As 4s": 3, "Cd 4d": 1, "H 1s": 1, "the rest": 17}, "shares_of_the_highest_filled_state_percent": {"As 4p": 68, "H 1s": 21, "Sr 4d": 3, "Cd 4d": 3, "the rest": 4}, "shares_of_the_lowest_empty_state_percent": {"As 4s": 22, "As 4p": 5, "Sr 4d": 1, "H 1s": 1, "the rest": 71}}, "ground_state": {"method": "r²SCAN", "program": "our DFT code", "energy_above_hull_meV_per_atom": 0, "magnetic_order": "none"}, "run_times": {"this_property": ["Our DFT code, r²SCAN single point with density of states, 2 runs (8 atoms, 147 k-points, 1,350-point k-mesh for the density of states): 17 to 26 s each on 16 vCPUs (Intel Xeon).", "Of these, the runs added for the analysis of the shells (methods run: r²SCAN) used 6.9 vCPU-minutes.", "Of these, the runs added for the analysis of the band edges (methods run: r²SCAN) used 4.5 vCPU-minutes.", "A calculation may also rest on runs that weren't added for it."]}}